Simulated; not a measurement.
{"material": "amorphous Sb₃₆Ge₁₄Te₅₀", "nominal_atomic_percent": {"Ge": 14.0, "Sb": 36.0, "Te": 50.0}, "how_its_cells_were_made": "A learned potential (a NEP) cooled 6 melts of about 100 atoms (starting temperature 1200 K) at 0.7 to 2.1 K/ps, under 0.3 GPa, and another, PET-MAD, annealed them. VASP, in r²SCAN+rVV10 without spin, then relaxed each glass's atoms and volume at 0 K. The melts were cooled under a load, which was chosen to bring six trial glasses near their measured densities. So fast a quench leaves more disorder than a real glass has, and the composition may really crystallise or unmix.", "cell": "Number 5 of 6. One cell's values scatter about the glass's.", "atoms_in_the_cell": {"Ge": 14, "Sb": 36, "Te": 50}, "structure": {"method": "A learned potential's quench, last relaxed in r²SCAN+rVV10 by our DFT code.", "cubic_cell_side_angstrom": 15.016, "positions_angstrom": {"Ge": [[4.45, 13.52, 7.86], [4.57, 7.71, 10.44], [11.98, 11.4, 14.15], [3.54, 8.95, 2.23], [0.02, 3.36, 12.08], [1.51, 0.43, 5.49], [5.6, 7.31, 5.56], [10.92, 14.22, 1.49], [13.76, 9.32, 6.52], [9.04, 7.33, 10.79], [7.37, 9.34, 2.74], [4.73, 7.0, 3.27], [9.89, 1.5, 4.96], [6.8, 1.15, 13.39]], "Sb": [[14.82, 8.28, 0.84], [3.92, 1.86, 5.51], [8.15, 6.58, 6.11], [13.95, 5.51, 0.14], [14.37, 13.17, 7.99], [10.07, 6.88, 2.56], [7.2, 3.74, 3.67], [2.97, 1.49, 12.58], [5.55, 10.82, 12.78], [11.63, 3.0, 1.99], [7.43, 4.98, 12.34], [8.2, 12.94, 6.67], [8.14, 1.19, 9.19], [11.06, 10.75, 3.09], [0.56, 2.29, 1.1], [3.6, 4.21, 11.8], [0.48, 6.98, 9.56], [4.33, 5.7, 7.32], [9.15, 1.24, 12.02], [10.81, 11.5, 7.73], [12.93, 11.8, 5.79], [11.85, 7.39, 6.36], [3.75, 12.24, 3.86], [3.85, 13.12, 13.1], [0.63, 7.61, 5.45], [1.52, 0.48, 10.24], [11.25, 3.72, 12.12], [2.88, 14.24, 1.93], [0.39, 10.76, 12.15], [7.45, 10.16, 7.8], [2.95, 5.01, 2.86], [7.83, 12.18, 14.13], [7.8, 0.94, 3.33], [11.91, 2.89, 8.18], [10.39, 0.51, 7.44], [11.66, 10.13, 10.23]], "Te": [[5.25, 0.24, 11.46], [9.28, 9.28, 5.66], [13.2, 1.71, 14.69], [13.13, 11.83, 1.53], [9.3, 1.52, 0.98], [3.7, 1.09, 8.46], [1.82, 11.34, 14.62], [14.1, 5.62, 6.8], [5.35, 10.79, 1.47], [1.66, 10.24, 3.52], [6.71, 6.93, 1.59], [5.12, 10.37, 10.01], [4.49, 2.6, 2.62], [2.36, 4.44, 5.61], [13.7, 13.06, 12.69], [9.07, 12.8, 2.96], [5.95, 3.87, 10.23], [11.39, 7.43, 9.44], [10.62, 5.43, 0.26], [1.54, 4.13, 9.8], [10.26, 4.09, 4.52], [0.43, 14.78, 3.2], [2.44, 7.98, 7.68], [12.01, 0.51, 3.69], [11.92, 13.5, 9.48], [13.36, 9.05, 13.49], [9.05, 9.91, 11.49], [5.74, 14.34, 5.55], [6.02, 7.39, 12.79], [5.27, 9.88, 6.04], [7.57, 13.47, 9.37], [6.37, 14.36, 0.23], [9.82, 13.63, 12.75], [12.67, 7.66, 3.44], [6.64, 3.64, 6.44], [14.57, 9.89, 8.94], [13.5, 5.58, 12.04], [7.24, 7.18, 8.7], [1.53, 4.49, 14.35], [14.37, 0.87, 6.96], [9.83, 4.22, 9.66], [14.47, 4.22, 2.85], [2.41, 12.79, 10.61], [2.56, 7.99, 15.01], [9.59, 9.3, 1.02], [0.58, 13.85, 14.84], [12.72, 1.76, 10.66], [5.91, 3.43, 14.33], [2.1, 7.96, 11.7], [2.13, 12.98, 6.24]]}}, "density": {"method": "The volume that VASP's r²SCAN+rVV10 gave after the learned potential's quench.", "known_error": "It was about 4% under the measured density in 32 chalcogenide glasses and films.", "g_per_cm3": 5.78}, "thermal_conductivity": {"method": "Calculated by the harmonic theory of Allen and Feldman, in r²SCAN+rVV10 without spin, by our plane-wave PAW DFT code. That relaxed the cell's atoms again at its volume, to 0.003 eV/Å, and found its force constants by perturbation theory, at 300 eV and Γ. They were interpolated to 4×4×4 wavevectors, with the long-ranged forces of the Born charges. A mode's diffusivity sums its couplings to the others by the heat flux, and we gave that sum's delta function a Gaussian's standard deviation of 0.29 meV, which is four spacings of the lower half of the modes. The modes have Bose–Einstein statistics, and the structure is frozen at every temperature. Anharmonicity, the long free paths of sound waves, any electrons' heat and a film's interfaces are left out.", "known_error": "It usually reads low, and it failed its check on changes. For about 35 chalcogenide glasses and films at room temperature, it gave a median of about 0.75 of the measured value, and 0.6 to 1.15 for eight in ten. Most bulk selenides read about 0.7, as did Ge₂Sb₂Te₅, the best-measured film, while one laboratory's films and two Te-rich glasses mostly read high. It followed the changes among bulk Ge–Ga–Se glasses, but among like tellurides it did worse than assuming none. Other temperatures are unchecked, and many such glasses soften or crystallise below 600 K.", "at_300_k_w_per_m_k": 0.158, "along_x_y_and_z_at_300_k_w_per_m_k": [0.172, 0.169, 0.134], "by_temperature_w_per_m_k": {"100 K": 0.148, "150 K": 0.154, "200 K": 0.157, "250 K": 0.158, "300 K": 0.158, "400 K": 0.159, "500 K": 0.159, "600 K": 0.159}}, "dielectric_response": {"method": "Perturbation theory in r²SCAN+rVV10 by our DFT code, on one shifted k-point, with the ions' part from the harmonic modes at Γ. One soft mode can dominate that part in a cell.", "known_error": "These weren't checked against measurements, and defect levels in a quenched cell's gap can inflate them. In 99 chalcogenide cells the electronic constant was a median 6% above that of a method in VASP, and the static one 9%. In this cell, the program warned that the k-points may be too few for this response.", "electronic_dielectric_constant": 22.5, "static_dielectric_constant": 54.3, "mean_born_charges_e": {"Ge": 1.88, "Sb": 2.5, "Te": -2.33}}, "notes_on_the_results": {"remarks": ["4 of the 6 melts showed Bragg peaks at first, and ended amorphous only when cooled again, faster."]}, "run_times": ["r²SCAN+rVV10 relaxation, perturbation theory with a field and Allen–Feldman sums in our DFT code (100 atoms): 3,166 s on 16 vCPUs (AMD EPYC)."]}